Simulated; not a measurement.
{"material": "amorphous Zr₉₃Ta₇ oxide", "family": "optical oxide films and glasses", "design": {"base": "Zr", "second": "Ta", "second_percent": 7, "third": null, "third_percent": 0, "fourth": null, "fourth_percent": 0}, "nominal_atomic_percent": {"O": 67.05, "Ta": 2.31, "Zr": 30.64}, "method": "One cell of this glass, which learned potentials quenched from the melt and DFT then relaxed. One cell's values scatter about the glass's. Springs kept the hot anions from pairing. So fast a quench leaves more disorder than a real glass has, and the composition may really crystallise or unmix. VASP then calculated the cells in r²SCAN+rVV10 at one k-point, without spin. A cell counts as relaxed if no force is over 0.15 eV/Å. A learned potential proposes how the ions follow a strain or a field, and directions in which it slides are pinned. That can leave one cell's modulus a fifth too high. The moduli are Voigt's averages, an upper bound. Neighbours are counted within 1.32 times the cation's usual distance to its three nearest anions, and their means are over the cations. The mean bond length averages each kind of bond's median. The formation energy is from the elements' crystals and molecules, whose runs had their own cutoff and k-meshes, with no correction. The electrons' responses are plain r²SCAN's. The spectrum is of independent electrons on a finer mesh, with the empty bands raised by HSE06's shift. Tauc's line is fitted where α is 30,000 to 200,000 per cm, and no gap is given where it ends well below the cells' lowest transitions. The index is at 633 nm, from ε∞ in a finite field, with that spectrum's dispersion.", "check_against_measurements": {"summary": "Against measurements on dense films and bulk glasses of oxides and oxynitrides, this method's mean error, and its root-mean-square error in a change, were: density 1% low and 5% (45 cases); Young's modulus 18% low and 21% (29 cases); index 1% high and 3% (34 cases); dielectric constant κ 3% low and 37% (76 cases); Tauc gap 13% low and 23% (31 cases, and 1 with no value). Over amorphous materials of all sorts, they were 1% high and 2% for 50 bond lengths, and 1% high and 13% for 53 coordination numbers. No formation energy or thermal conductivity was compared.", "properties": {"density": {"bar": "met", "least_change_taken_as_resolved": "12%"}, "Young's modulus": {"bar": "missed, with an error in a change of 21% (23% among films), against a bar of 11% and 64% for predicting no change", "least_change_taken_as_resolved": "26%"}, "refractive index": {"bar": "missed, with an error in a change of 4.1% among films, against a bar of 3.5% and 19% for predicting no change", "least_change_taken_as_resolved": "7%"}, "dielectric constant κ": {"bar": "missed, with an error in a change of 37% (45% among films), against a bar of 15% and 90% for predicting no change", "least_change_taken_as_resolved": "57%"}, "Tauc gap": {"bar": "missed, with an error in a change of 23%, against a bar of 9% and 39% for predicting no change", "least_change_taken_as_resolved": "26%"}, "mean bond length": {"bar": "missed, with an error in a change of 2.7% among films, against a bar of 2% and 22% for predicting no change", "least_change_taken_as_resolved": "4%"}, "mean coordination number": {"bar": "missed, with an error in a change of 13% (15% among films), against a bar of 10% and 69% for predicting no change", "least_change_taken_as_resolved": "17%"}}}, "known_limit": "In the comparison with measurements, five of nine films with much La or Zr had a calculated κ of 1.6 to 1.8 times the measured one, though two of LaLuO₃ had a third too little. So a rise in κ that comes from adding either may not be real.", "atoms_in_the_cell": {"O": 67, "Ta": 2, "Zr": 31}, "density_g_per_cm3": 5.715, "youngs_modulus_gpa": 138.925, "mean_coordination": 6.576, "mean_bond_length_angstrom": 2.133, "formation_energy_ev_per_atom": -3.61, "static_dielectric_constant": 24.0, "refractive_index": 2.203, "tauc_gap_ev": 5.135, "bulk_modulus_gpa": 123.178, "shear_modulus_gpa": 52.943, "electronic_dielectric_constant": 4.683, "hse06_gap_between_levels_at_gamma_ev": 5.033, "failures": [], "structure_from_the_learned_potential": {"cubic_cell_side_angstrom": 10.742, "positions_angstrom": {"O": [[8.168, 8.453, 4.185], [6.066, 10.297, 0.97], [7.379, 9.081, 6.546], [9.691, 6.343, 10.52], [3.001, 0.952, 8.774], [2.179, 0.081, 5.674], [7.491, 4.746, 10.217], [0.442, 1.372, 2.198], [4.974, 1.227, 4.179], [8.54, 8.342, 1.633], [2.717, 7.047, 9.535], [3.615, 2.75, 6.109], [6.594, 4.8, 1.988], [3.278, 4.831, 4.74], [10.129, 3.271, 9.337], [1.694, 4.33, 0.07], [7.986, 1.307, 6.241], [0.933, 4.26, 2.766], [5.765, 3.835, 4.377], [9.696, 7.109, 5.712], [7.936, 0.071, 3.343], [5.388, 3.333, 9.485], [2.832, 9.808, 3.477], [10.277, 9.126, 10.202], [4.372, 8.784, 6.58], [1.277, 6.894, 1.386], [0.428, 4.86, 5.305], [5.938, 6.53, 4.911], [1.05, 7.445, 4.037], [0.925, 4.929, 8.103], [6.96, 2.234, 0.816], [0.429, 9.552, 2.251], [8.356, 5.125, 5.206], [7.19, 7.36, 10.315], [5.499, 9.204, 4.029], [5.146, 0.495, 6.747], [9.019, 3.539, 6.981], [2.208, 9.997, 0.439], [10.546, 9.411, 4.72], [6.183, 7.228, 1.976], [7.871, 6.166, 7.644], [4.079, 5.657, 7.466], [8.078, 1.786, 9.112], [9.118, 0.81, 0.698], [1.532, 1.78, 0.133], [3.938, 3.96, 2.402], [1.882, 8.934, 7.701], [6.062, 3.68, 7.177], [3.085, 3.516, 8.371], [10.126, 10.443, 6.947], [7.603, 9.604, 9.099], [0.191, 0.77, 9.136], [10.447, 7.259, 8.029], [4.018, 1.894, 0.836], [5.575, 0.642, 9.291], [10.086, 1.094, 4.453], [0.839, 2.206, 7.223], [4.346, 9.149, 9.276], [8.399, 2.968, 3.922], [2.459, 2.001, 3.555], [4.184, 8.787, 1.087], [5.468, 7.28, 8.436], [3.545, 6.799, 2.808], [2.176, 6.796, 6.445], [9.309, 6.14, 2.743], [4.991, 5.563, 10.536], [9.4, 3.507, 1.704]], "Ta": [[4.102, 2.85, 4.28], [3.472, 7.522, 7.814]], "Zr": [[2.08, 2.857, 1.683], [6.059, 5.199, 8.619], [9.93, 8.105, 3.126], [2.497, 4.589, 6.725], [8.639, 3.199, 10.614], [1.522, 0.191, 7.597], [1.966, 5.768, 3.557], [7.9, 6.238, 1.121], [4.07, 10.711, 10.728], [9.894, 5.379, 6.972], [8.715, 10.34, 5.336], [1.111, 0.261, 3.854], [7.553, 7.158, 5.774], [9.025, 7.966, 9.342], [1.023, 6.119, 10.273], [4.625, 2.172, 7.993], [0.612, 8.14, 6.226], [5.253, 5.705, 3.284], [0.321, 0.038, 0.35], [4.217, 10.258, 5.034], [9.119, 1.565, 2.667], [5.841, 9.697, 7.874], [1.356, 2.856, 9.185], [9.546, 1.688, 7.708], [9.745, 4.476, 3.711], [7.368, 0.384, 10.404], [2.42, 8.519, 1.981], [5.4, 3.523, 0.734], [6.783, 9.183, 2.583], [7.394, 3.289, 5.687], [5.155, 7.524, 10.572]]}}, "structure_relaxed_by_dft": {"cubic_cell_side_angstrom": 10.738, "positions_angstrom": {"O": [[8.156, 8.432, 4.176], [6.07, 10.273, 0.959], [7.371, 9.077, 6.536], [9.674, 6.33, 10.514], [3.013, 0.941, 8.782], [2.159, 0.053, 5.681], [7.482, 4.722, 10.232], [0.434, 1.386, 2.193], [4.971, 1.222, 4.189], [8.53, 8.347, 1.626], [2.721, 7.05, 9.553], [3.628, 2.753, 6.111], [6.593, 4.787, 1.996], [3.292, 4.834, 4.738], [10.117, 3.307, 9.302], [1.677, 4.334, 0.083], [7.972, 1.311, 6.228], [0.936, 4.263, 2.774], [5.766, 3.832, 4.377], [9.709, 7.118, 5.724], [7.92, 0.064, 3.343], [5.401, 3.322, 9.481], [2.826, 9.83, 3.465], [10.246, 9.137, 10.189], [4.361, 8.775, 6.579], [1.232, 6.907, 1.389], [0.444, 4.882, 5.299], [5.938, 6.519, 4.911], [1.079, 7.491, 4.025], [0.942, 4.928, 8.105], [6.967, 2.217, 0.814], [0.428, 9.564, 2.245], [8.359, 5.134, 5.2], [7.183, 7.329, 10.308], [5.48, 9.188, 4.028], [5.141, 0.488, 6.747], [9.029, 3.539, 6.953], [2.202, 9.975, 0.427], [10.519, 9.413, 4.703], [6.166, 7.217, 1.965], [7.886, 6.176, 7.66], [4.08, 5.662, 7.488], [8.09, 1.772, 9.099], [9.124, 0.838, 0.683], [1.548, 1.775, 0.128], [3.946, 3.947, 2.408], [1.887, 8.931, 7.71], [6.074, 3.695, 7.179], [3.087, 3.504, 8.377], [10.127, 10.443, 6.939], [7.592, 9.575, 9.097], [0.192, 0.794, 9.126], [10.467, 7.251, 8.04], [4.022, 1.889, 0.839], [5.59, 0.634, 9.287], [10.067, 1.101, 4.45], [0.856, 2.207, 7.207], [4.334, 9.147, 9.27], [8.391, 2.975, 3.914], [2.45, 2.003, 3.564], [4.177, 8.785, 1.1], [5.468, 7.292, 8.442], [3.526, 6.788, 2.802], [2.18, 6.797, 6.438], [9.309, 6.144, 2.741], [4.979, 5.55, 10.542], [9.391, 3.52, 1.702]], "Ta": [[4.103, 2.851, 4.276], [3.467, 7.532, 7.828]], "Zr": [[2.077, 2.86, 1.679], [6.063, 5.203, 8.62], [9.932, 8.109, 3.107], [2.513, 4.589, 6.731], [8.65, 3.178, 10.603], [1.526, 0.195, 7.613], [1.952, 5.775, 3.591], [7.902, 6.215, 1.122], [4.065, 10.706, 10.724], [9.918, 5.377, 6.976], [8.698, 10.333, 5.338], [1.106, 0.277, 3.854], [7.565, 7.144, 5.763], [9.004, 7.945, 9.324], [1.012, 6.126, 10.269], [4.632, 2.166, 7.995], [0.623, 8.158, 6.215], [5.238, 5.708, 3.283], [0.327, 0.037, 0.343], [4.205, 10.245, 5.038], [9.101, 1.562, 2.669], [5.844, 9.683, 7.874], [1.351, 2.867, 9.186], [9.55, 1.7, 7.685], [9.744, 4.47, 3.692], [7.376, 0.367, 10.394], [2.408, 8.513, 1.994], [5.415, 3.519, 0.734], [6.773, 9.168, 2.583], [7.387, 3.291, 5.678], [5.148, 7.515, 10.588]]}}, "run_times": ["melt and quench on the learned potential PET-MAD-S 1.6 (with VASP's single points, to correct its pressure), 6 runs (97 to 101 atoms): 5,037 to 8,434 s each on 4 vCPUs (AMD EPYC).", "r²SCAN+rVV10 relaxation in VASP, 6 runs (97 to 101 atoms): 297 to 1,126 s each on 16 vCPUs (AMD EPYC, Intel Xeon).", "r²SCAN response to a field in VASP, 4 runs (97 to 100 atoms): 1,077 to 2,203 s each on 16 vCPUs (AMD EPYC, Intel Xeon).", "r²SCAN+rVV10 force constants in VASP, 4 runs (97 to 100 atoms): 565 to 849 s each on 16 vCPUs (AMD EPYC).", "r²SCAN+rVV10 elastic constants in VASP, 6 runs (97 to 101 atoms): 706 to 1,399 s each on 16 vCPUs (AMD EPYC, Intel Xeon).", "HSE06 levels in VASP, 4 runs (97 to 100 atoms): 235 to 419 s each on 16 vCPUs (AMD EPYC).", "r²SCAN optical spectrum in VASP, 4 runs (97 to 100 atoms): 890 to 1,074 s each on 16 vCPUs (AMD EPYC, Intel Xeon)."]}